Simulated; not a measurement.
{"fragment": "CNH", "formula": "CHN", "face": "PtSi(011)", "about": "Part of a network of reactions for the thermal atomic layer deposition of PtSi on itself. The slab was cut from the crystal at rev-vdW-DF2's lattice (a = 5.657, b = 3.626, c = 5.967 Å), and is 8.2 Å thick, with its lowest 50% of atoms held and Si outermost. In rev-vdW-DF2 it had the lowest surface energy of 37 endings of 9 low-index faces that aren't polar, each in its smallest cell, at chemical potentials midway between those of the film's equilibria with its two neighbouring solids. In rev-vdW-DF2's tests of this slab with Cl, CO and an adatom, a finer k-mesh than the energies' moved an energy of adsorption by up to 0.02 eV (1.4%), and more held layers by 0.11 eV (9.7%), where the percentages are of those energies' mean size.", "method": "Plane-wave PAW DFT. rev-vdW-DF2 made the structures and vibrations, from starts that learned potentials proposed, and r²SCAN+rVV10, optB88-vdW and RPBE are single points on those structures. optB88-vdW is close kin to rev-vdW-DF2, so their agreement shows little, and RPBE has no dispersion, so it binds large fragments too weakly. A star marks what is adsorbed. Each fragment is alone in its cell on a clean face, where a film that grows is crowded and rough. Energies are electronic, with no zero-point energy unless they say so. The slab is Pt48Si48, with its lowest 48 atoms held, in a cell of 1.58 nm² by 25 Å, with a dipole correction. Its k-mesh is 2×2 shifted for structures and 2×2 shifted for energies, which are extrapolated from a Gaussian smearing of 0.2 eV. Each energy had a search for lower electronic states. rev-vdW-DF2's also tested for a magnet, and the other methods have spin only where it found one. Free molecules and solids were relaxed in rev-vdW-DF2 too, in cells and meshes of their own, and each method has one cutoff for them and the slab. Atoms count as bonded within 1.22 times the sum of their covalent radii plus 0.1 Å, and hollows of different stacking aren't told apart. Wavenumbers are with the slab held still, so by the reduced mass the stretch of a bond to one of its atoms is too low, by up to about half where that atom is much the lighter.", "search": "The learned potential PET-MAD relaxed 40 starts, which were made by docking it at random sites. It then tried 16 changes to the lowest. Another learned potential relaxed 96 more starts. DFT relaxed 5 of the proposed structures.", "known_errors": ["Against 9 binding energies of H, O and small molecules on Ru, Rh and Ir, derived from measurements, the mean absolute error was 0.33 eV (29% of the mean size) in rev-vdW-DF2, 0.49 (43%) in r²SCAN+rVV10, 0.33 (29%) in optB88-vdW and 0.29 (25%) in RPBE. In rev-vdW-DF2, all of them were too strong. RPBE's error is mostly that of NH₃ and two alkanes, which it binds too weakly or not at all. In rev-vdW-DF2, 7 differences between them of over 0.2 eV (0.61 on average) were 25% off, and 100% had the right sign. So rev-vdW-DF2 missed our pass mark (0.2 eV and 25%, with differences under 50% off and 85% right in sign). Trends between faces are barely tested. No measured case had a halogen, a precursor or a large ligand, or was on Mo or a compound.", "A random 75 early fragments were searched again, about three times as hard and from another seed. In rev-vdW-DF2 that found a state over 0.1 eV lower (3% of a mean formation energy) in 6 of them, by at most 0.8 eV. The larger ones among them had had about 50 to 65 starts on PET-MAD, where later ones have 112."], "first_starts_that_became_something_else_on_PET-MAD": {"CN* + H*": 2}, "formation_energy_eV": {"reaction": "CH4(g) + NH3(g) → CNH* + 3 H2(g)", "rev-vdW-DF2": 2.71, "r²SCAN+rVV10": 2.91, "optB88-vdW": 2.64, "RPBE": 3.07, "range": "0.43 eV, 15% of their mean size (0.27 eV without RPBE)", "signs": "agree"}, "in_rev-vdW-DF2": {"bonded": "C to 1 Si", "bonds_to_the_slab_Å": {"C1–Si(s)": [1.82]}, "own_bonds_Å": {"C1–N2": 1.19, "N2–H3": 1.02}, "bader_charge_e": -0.43, "bader_charges_e": {"C1": 0.33, "N2": -1.25, "H3": 0.49}, "work_function_eV": {"clean": 5.07, "with_it": 4.5}, "largest_move_of_a_slab_atom_Å": 0.17, "poses_and_their_eV_above_it_on_the_structures_mesh": [["C to 1 Si", 0.0], ["C to 1 Pt and 1 Si", 0.0], ["C to 1 Pt and 1 Si", 0.09]], "structure_Å": "C1 0.00 0.00 1.59; N2 0.20 -0.11 2.76; H3 0.82 -0.62 3.39; Si(s) -0.40 0.25 -0.17"}, "run_times": ["a search for a fragment's poses with the learned potential PET-MAD (99 atoms): 256 s on 16 vCPUs (AMD EPYC).", "relaxations with a learned potential, and not DFT (99 atoms): 11 s on one shared H100.", "rev-vdW-DF2 relaxation of a slab, 6 runs (96 to 99 atoms): 43 to 404 s each on 16 vCPUs (AMD EPYC, Intel Xeon).", "rev-vdW-DF2 single point on a slab, with a search for lower electronic states, 4 runs (96 to 99 atoms): 25 to 840 s each on 16 vCPUs (AMD EPYC, Intel Xeon).", "r²SCAN+rVV10 single point on a slab, with a search for lower electronic states, 2 runs (96 to 99 atoms): 137 to 175 s each on 16 vCPUs (AMD EPYC).", "optB88-vdW single point on a slab, with a search for lower electronic states, 2 runs (96 to 99 atoms): 42 to 53 s each on 16 vCPUs (AMD EPYC).", "RPBE single point on a slab, with a search for lower electronic states, 2 runs (96 to 99 atoms): 25 to 87 s each on 16 vCPUs (AMD EPYC, Intel Xeon).", "rev-vdW-DF2 force constants of an adsorbate by finite differences in the DFT code (99 atoms): 906 s on 16 vCPUs (Intel Xeon)."]}